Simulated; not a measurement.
{"formula": "C7H9BrClNO4", "space_group": "P-1", "property": "band gap under pressure", "method": {"name": "r²SCAN+rVV10, from cells of slightly less and more volume with the shape and atoms relaxed, at 0 K", "program": "dft", "known_error": "In our tests of r²SCAN on nine mostly stiff crystals without moments, the gap's dE/d ln V was on average 1.0 eV from the measured one and its dE/dP 7 meV per GPa, though a soft crystal's error per GPa can be many times that."}, "notes": ["Its molecules, chains or layers are only weakly bound to one another, so the modulus, and any slope per GPa, is rough.", "The remaining notes are on the crystal's structure and ground state.", "In a crystal of molecules, the gap in r²SCAN+rVV10 was typically 35 to 45% narrower than by G₀W₀ in our tests."], "caution": "Some of these results are doubtful; see the notes after them.", "values": {"gap_slope_with_pressure_meV_per_GPa": -54.4, "gap_slope_with_log_volume_eV": 0.66, "least_direct_gap_slope_with_log_volume_eV": 0.48, "hydrostatic_bulk_modulus_GPa": 12.1}, "structure": {"cell": {"a": 4.838, "b": 6.668, "c": 15.793, "alpha": 99.02, "beta": 96.03, "gamma": 102.65}, "sites": [["C", "2i", 0.0241, 0.2682, 0.2016], ["C", "2i", 0.0102, 0.8866, 0.673], ["C", "2i", 0.0825, 0.1173, 0.2469], ["C", "2i", 0.1167, 0.5836, 0.7656], ["C", "2i", 0.1581, 0.7417, 0.6412], ["C", "2i", 0.2135, 0.5854, 0.6854], ["C", "2i", 0.3698, 0.428, 0.6502], ["H", "2i", 0.0317, -0.0022, 0.3644], ["H", "2i", 0.0664, 0.7369, 0.9302], ["H", "2i", 0.157, 0.4667, 0.8029], ["H", "2i", 0.1945, 0.0036, 0.2202], ["H", "2i", 0.1939, 0.1464, 0.096], ["H", "2i", 0.2555, 0.408, 0.1147], ["H", "2i", 0.2525, 0.3338, 0.5887], ["H", "2i", 0.3991, 0.3254, 0.6959], ["H", "2i", 0.4206, 0.4943, 0.3635], ["O", "2i", 0.1786, 0.1917, 0.9345], ["O", "2i", 0.3434, 0.6647, 0.9975], ["O", "2i", 0.4609, 0.6807, 0.1478], ["O", "2i", 0.4688, 0.9928, 0.0942], ["N", "2i", 0.1072, 0.2706, 0.1154], ["Br", "2i", 0.2966, 0.7639, 0.534], ["Cl", "2i", 0.4758, 0.2131, 0.9243]], "relaxed_in": "r²SCAN+rVV10", "starting_structure": "a measured one from the Crystallography Open Database"}, "ground_state": {"method": "r²SCAN+rVV10", "program": "dft", "energy_above_hull_meV_per_atom": 539, "band_gap_eV": 4.17, "magnetic_order": "none"}, "notes_on_the_results": {"notes": ["With 2% less and more volume (steps of 0.02 in ln V), and the shape and atoms relaxed, the pressure changes by +0.26 and −0.22 GPa, which is a bulk modulus of 12.1 GPa. Each 1% of volume changes a by 0.21%, b by 0.56% and c by 0.15%, and the angles too.", "The r²SCAN+rVV10 gap changes by −12 meV when squeezed and by +15 meV when stretched, so dE/d ln V is 0.66 eV and dE/dP is −54.4 meV per GPa.", "The least direct gap changes by −9 meV when squeezed and by +11 meV when stretched, so its dE/d ln V is 0.48 eV and its dE/dP is −39.8 meV per GPa.", "A slope of under 1 eV in the volume is within the method's error, so even its sign is unsure.", "The remaining notes are on the crystal's structure and ground state.", "Its volume ends 7% smaller than in the measured structure from which it began. The calculation leaves out thermal and zero-point expansion."]}, "run_times": {"this_property": ["r²SCAN+rVV10 relaxation in a fixed cell, 11 runs (46 atoms, 96 k-points): from 23 s (2 steps) to 1.9 min (6 steps) on 16 vCPUs, summing to 12 min.", "r²SCAN+rVV10 single point with band energies, 3 runs (46 atoms, 24 k-points): from 10 s (bands at 54 k-points) to 25 s (bands at 50 k-points) on 16 vCPUs, summing to 50 s.", "Together these used 3.5 vCPU-hours."]}}